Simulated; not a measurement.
{"formula": "Ni6PdAl", "space_group": "P4/mmm", "property": "orbital make-up of the electronic states", "method": {"name": "r²SCAN, with Löwdin's projections of the states", "program": "our DFT code", "known_error": "In our tests on 61 crystals, our DFT code and VASP agreed within 0.05 eV on a centre and 1 point on a share nine times in ten, but another choice of orbitals often changes a share by 10 to 60% of itself, and typically moves a centre by 0.1 eV, or by 0.3 for an early metal's d and 0.7 for a metal's p."}, "notes": ["Our DFT code projects the states on free atoms' orbitals, made orthogonal by Löwdin's method, and our own script averages over energy, so counts and shares are approximate.", "A shell's centre is the mean energy of the middle 80% of its filled states, over all its element's atoms, and its marks are the means around their 10% and 90% points. Its count includes its share of the bonds, so a formally empty shell has one too.", "Energies are from the Fermi level, and states are counted down to −12 eV, or −17 for Al 3p. A shell may have gaps between its marks, so its centre is a mean and needn't be a level. Weight in a distant band can pull a mark far out, and the centre too.", "Densities of states are of both spins, and are converged to about 5%, except beside narrow peaks and in dips. Those at the Fermi level are averaged over about 0.1 eV, so beside a steep edge they take in its tail.", "The rest of the states lies in shells that aren't named, such as most elements' outer s, or in no orbital, as between the atoms. Most metals' empty p shells aren't projected on, so their neighbours' counts and shares take in part of that weight.", "The remaining notes are on the crystal's structure and ground state.", "r²SCAN can give a metal moments that are too large, or that the real one lacks, and can choose the wrong order."], "structure": {"cell": {"a": 3.574, "c": 7.112}, "sites": [["Ni", "1a", 0, 0, 0], ["Ni", "1b", 0, 0, 0.5], ["Ni", "4i", 0, 0.5, 0.2574], ["Pd", "1c", 0.5, 0.5, 0], ["Al", "1d", 0.5, 0.5, 0.5]], "relaxed_in": "r²SCAN", "starting_structure": "a calculated one from the Materials Project"}, "values": {"filled_shells": {"Ni 3d": {"electrons_per_atom": 8.8, "centre_eV": -2.05, "lower_mark_eV": -4.0, "upper_mark_eV": -0.7}, "Pd 4d": {"electrons_per_atom": 9.3, "centre_eV": -3.62, "lower_mark_eV": -5.3, "upper_mark_eV": -0.9}, "Al 3p": {"electrons_per_atom": 2.5, "centre_eV": -4.34, "lower_mark_eV": -7.2, "upper_mark_eV": -1.6}}, "states_at_the_fermi_level_per_eV_per_atom": 0.94, "mean_states_per_eV_per_atom_in_ranges_from_the_fermi_level": {"−1.5 to 0 eV": 1.83, "−0.3 to 0 eV": 1.04, "0 to 0.3 eV": 0.99, "0 to 1.5 eV": 0.53}, "shares_at_the_fermi_level_percent": {"Ni 3d": 79, "Pd 4d": 9, "Al 3p": 3, "the rest": 9}, "states_at_the_fermi_level_per_eV_per_atom_of_its_element": {"Ni 3d": 0.98, "Pd 4d": 0.69, "Al 3p": 0.2}}, "ground_state": {"method": "r²SCAN", "program": "our DFT code", "energy_above_hull_meV_per_atom": 96, "magnetic_order": "ferromagnetic"}, "notes_on_the_results": {"notes": ["Within 1.5 eV of the Fermi level the density of states, per eV and atom and averaged over about 0.1 eV, is highest (3.02) at −0.85 eV. It stays above half of that from −2.93 to −0.68 eV, which reaches beyond those 1.5 eV. Within 1.5 eV of the Fermi level it is lowest (0.29) at +1.30 eV."]}, "run_times": {"this_property": ["Our DFT code, r²SCAN single point with density of states (8 atoms, 500 k-points, 2,916-point k-mesh for the density of states, spin-polarised): 33 s on 16 vCPUs (AMD EPYC)."]}}